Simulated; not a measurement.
{"film": "amorphous In–Zn oxide (In:Zn = 1:5)", "defect": "one added H", "series": "Added H atoms in amorphous In–Zn oxide (In:Zn = 1:5), from site to site", "method": "Plane-wave PAW DFT in our DFT code, at the one k-point (¼, ¼, ¼) and at the film's own fixed lattice. r²SCAN found the structures, with the middle of a smooth cutoff at 330 eV in the searches and then at 540 eV. HSE06, DD-PBE0 and HISS are single points at those structures, at 510 eV. DD-PBE0 has 1/ε∞ = 0.253 of exact exchange, by the film's calculated ε∞, and HISS is a double range-separated hybrid. An even number of electrons was relaxed without spin, and then tested for a lower magnetic state in r²SCAN, but in the hybrids only at saddles with a narrow gap. \"HSE06, relaxed\" is no single point, but has each structure converged again in HSE06. At each charge DFT relaxed starting structures about the site, and for a full shell that stayed there a learned potential proposed more. The lowest form at the site was taken, which needn't be the lowest in the cell. Where hops were searched, it then settled, step by step, into any lower minimum that it reaches with its electrons kept, either over less than 0.2 eV or, if that minimum is no hop away, by a way no higher than its lowest hop. Values are for the settled form unless they say otherwise. H was searched throughout one sphere, of radius 3.5 Å about an O, so its forms lie at different places. At +1 it's a hydroxyl. At −1 it was searched as H⁻ on metal, and separately as a hydroxyl beside two electrons that metals trap within 4.2 Å of the H, and a level takes the lower of those in each method unless it says otherwise. That second search mostly began by drawing two metals together as the O between them made way. It had no learned potential, hops or settling, so how fast its form arises is unknown, and charge 0 wasn't started from it. A hop moves an O or H by over 1.5 Å to another site, or changes what an H is bonded to. It keeps any trapped electrons at every minimum and saddle on its way, and in r²SCAN has a barrier back of at least 0.15 eV. Its barrier is r²SCAN's highest saddle over the start, with no zero-point energy or correction for images. Where it has several, those within 0.1 eV of that one were tested too, and some lower ones, as where its prefactor is large. Its rate adds the waiting time over any of them that lengthens the wait by a quarter or more in some method. An untested one may still be the slowest. A rate is along that one way, and counts no time in any minimum but the start. A hop's end may fall further. A single hop may be undone, so these aren't the activation energies of diffusion. Climbing-image nudged elastic bands (NEBs) ran towards the likeliest neighbouring minima. A saddle was sought at each hump, and any that converged was relaxed down both sides, until saddles, or NEBs with no hump, joined the two ends, or a few rounds had run. The lowest hops found are given, with each sort of end in turn. Rates are from harmonic transition-state theory with quantum modes and no thermal expansion, times Skodje and Truhlar's tunnelling factor for a parabolic barrier. A prefactor is one saddle's rate divided by exp(−barrier/kT), so it includes the zero-point energy, which the barrier leaves out. Every method's rate has r²SCAN's prefactor, in which any other mode within 15 cm⁻¹ of zero counts as 15. The modes are the whole cell's, at the lower cutoff. Structures and charges are r²SCAN's. In, Ga and Zn count as bonded to O within 2.65, 2.35 and 2.5 Å, and to H within 2.45, 2.2 and 2.25. A bond to O is broken or made if it passes that by 0.15 Å on both sides. Coordinates are in Å from the O, the vacant site, the H or the middle of two H.", "film's_making": "The film is modelled by 6 cubic, periodic and stoichiometric cells of 150 atoms, with no surface and no hydrogen of their own. A learned potential cooled each from a melt, at 30 K/ps from 1,900 to 700 K, at no pressure. Most compositions were cooled more slowly, but those like this one then tend to crystallise. 2 more of this film's cells were dropped for beginning to crystallise. r²SCAN relaxed the cells to zero pressure, though a cube keeps a shear stress of about 1 GPa, and aged them: it put a vacancy (neutral, and +2) or a proton at each O, or a hydride beside each metal atom, relaxed, undid that and relaxed again, and kept any form that was over 0.04 eV lower with no O–O or metal–metal bond. A wider search can still find lower ones. A sputtered or ALD film isn't made so, and its structure may differ.", "known_errors": "At 34 sites r²SCAN's search was repeated with twice the effort and another seed. Of their 50 lowest barriers, 37 stayed within 0.05 eV. The rest moved by a median of 24%, and three several-fold, mostly as the defect began in another form. At the full cutoff and with opposite finite differences, 12 hops' r²SCAN prefactors moved by 0.08 of a decade (root mean square; 20%), but the harmonic approximation itself wasn't tested. Converged again in cells eight times as large, in r²SCAN at the lower cutoff, 61 barriers moved by 0.10 eV (root mean square; 12% of their mean), and most where the defect rearranges the film widely. Nine more had saddles whose filled level lay over r²SCAN's conduction edge or within 0.3 eV of it, and at least four of those ionised. Even with their electrons kept at the defect, the nine fell by 25% on average (17% in HSE06 at those structures), and two by over 75%. At the same structures, 31 r²SCAN barriers differed in VASP by 0.05 eV (root mean square; 6%). Against the RPA at the same structures, 36 barriers of defects with H were on average 12% lower in r²SCAN, and 7 to 8% in HSE06 and DD-PBE0, while HISS's scattered by 12%. For 24 of bare vacancies, the root mean square difference was 5% in HSE06 and DD-PBE0, 10% in r²SCAN and 14% in HISS. ", "lab_check": "We found no measurement of single hops in a film, or of H⁻'s, so only H⁺'s long-range diffusion was tested. For H⁺ in crystalline In₂O₃, HSE06's diffusivity at 450 °C was 6 times the measured one, within our bar of 30 times, but its activation energy was 44% (0.21 eV) too high, which misses our bar of 25%. In amorphous InGaZnO₄, HSE06's diffusivity (a geometric mean of eight cells) was off from four measured ones by a factor of 12 (from the logarithms' root mean square), within the bar of 30, being about 12 times too low at 100 °C and 19 times too high at 400. Its activation energy was 54% (0.44 eV) over the slope through those four, which misses the bar of 25%, and the other methods' were 46 to 68% over. The search was widened after the first comparison, in which HSE06 had a factor of 14 and 61%. The four are from one study, by way of a later paper's figure, of films rich in H whose ratio we took to be 1:1:1, and don't lie on one line: deuterium's slope up to 200 °C is 0.89 eV, and H's from 300 °C is 1.29. In crystalline ZnO, where we set no bar as measured slopes disagree, HSE06's diffusivity at 300 °C was about 85 times two measured ones, which traps may lower. Models of films' anneals and transistors' drift that were built on like calculations have missed their tests against measurements.", "cell": {"atoms": "In12 Zn60 O78", "side_Å": 12.29, "film's_density_g/cm³": 5.92}, "site": "cell 4, site 79, an O that was chosen at random, apart from its cell's others", "charges": [{"charge": "+1", "start": {"hydrogen_is": "a hydroxyl", "hydrogen": [{"nearest_O_Å": 1.006, "next_O_Å": 1.57, "between_those_O_Å": 2.56, "nearest_O's_metals": "Zn at 1.97 Å (4 O), Zn at 2.01 Å (4 O), Zn at 2.06 Å (4 O)", "Bader_charge_e": 0.61}]}, "search": "17 relaxations at neighbouring places, 55 NEBs and 62 saddles", "hops": [{"hop": "the proton moves to another O", "saddles_on_the_way": 4, "H_moves_Å": [1.84], "film's_change": {"furthest_move": "O by 1.23 Å", "move_over_0.5_Å": "3 O, 7 Zn and 1 In", "bonds_broken": "1 In–O and 4 Zn–O", "bonds_made": "1 In–O and 10 Zn–O"}, "saddle": {"its_unstable_mode_moves_most": "H", "hydrogen": [{"nearest_O_Å": 1.219, "next_O_Å": 1.26, "between_those_O_Å": 2.48, "nearest_O's_metals": "Zn at 2.06 Å (4 O), In at 2.11 Å (5 O), In at 2.25 Å (5 O)", "Bader_charge_e": 0.62}], "atoms_within_3.5_Å_of_the_moving_H_xyz": "H 0.00 0.00 0.00; O -1.17 -0.29 0.19; O 1.21 0.31 -0.15; Zn 1.30 -0.85 1.64; Zn -1.85 1.06 -1.21; O 0.19 0.63 2.43; O -0.52 2.38 -0.89; Zn 1.30 2.28 0.18; Zn 1.60 0.11 -2.11; In -1.91 0.71 2.06; In -1.82 -2.29 0.02; O 1.31 -1.78 -2.51; O 1.12 -2.78 1.50; Zn 3.45 0.15 -0.07", "imaginary_wavenumber_cm⁻¹": 987}, "end": {"hydrogen_is": "a hydroxyl", "hydrogen": [{"nearest_O_Å": 0.998, "next_O_Å": 1.79, "between_those_O_Å": 2.78, "nearest_O's_metals": "Zn at 2.12 Å (4 O), In at 2.14 Å (5 O), In at 2.29 Å (5 O)", "Bader_charge_e": 0.62}]}, "end_over_the_start_eV": {"r²SCAN": 0.45, "HSE06": 0.54, "DD-PBE0": 0.54, "HISS": 0.73, "HSE06, relaxed": 0.54}, "barrier_eV": {"r²SCAN": 0.61, "HSE06": 0.72, "DD-PBE0": 0.73, "HISS": 0.97, "HSE06, relaxed": 0.73}, "barrier's_range_across_methods": {"eV": 0.36, "percent_of_their_mean": 48}, "zero-point_change_eV": -0.21, "other_saddles_that_slow_it": [{"over_r²SCAN's_highest_eV": {"r²SCAN": -0.17, "HSE06": -0.22, "DD-PBE0": -0.23, "HISS": -0.32}, "imaginary_wavenumber_cm⁻¹": 73, "zero-point_change_eV": -0.09, "prefactor_THz": {"100 °C": 150.0, "250 °C": 110.0, "400 °C": 98.0}}], "rates": {"100 °C": {"prefactor_THz": 7600.0, "log10_of_the_rate_per_second": {"r²SCAN": 7.5, "HSE06": 6.1, "DD-PBE0": 5.9, "HISS": 2.7, "HSE06, relaxed": 6.1}, "range_in_decades": 4.8, "H's_rate_over_D's": 3.0}, "250 °C": {"prefactor_THz": 2000.0, "log10_of_the_rate_per_second": {"r²SCAN": 9.3, "HSE06": 8.3, "DD-PBE0": 8.2, "HISS": 5.9, "HSE06, relaxed": 8.3}, "range_in_decades": 3.3, "H's_rate_over_D's": 2.0}, "400 °C": {"prefactor_THz": 1100.0, "log10_of_the_rate_per_second": {"r²SCAN": 10.2, "HSE06": 9.5, "DD-PBE0": 9.4, "HISS": 7.7, "HSE06, relaxed": 9.5}, "range_in_decades": 2.5, "H's_rate_over_D's": 1.7}}, "notes": ["Its prefactor is unusually large, as the modes are much softer at the saddle. The harmonic rate may be too high.", "Its rates, and H's over D's (in r²SCAN), count the other saddle given too, while the barrier and the prefactor beside them are those of r²SCAN's highest alone. A height over it is from single points at both saddles, as the search left them, with spin tested only at a narrow gap. Relaxed HSE06 takes HSE06's."]}, {"hop": "the proton moves to another O", "saddles_on_the_way": 2, "at_the_highest": "H turns on its O", "H_moves_Å": [3.67], "film's_change": {"furthest_move": "O by 1.02 Å", "move_over_0.5_Å": "2 O and 2 Zn", "bonds_broken": "2 Zn–O", "bonds_made": "2 Zn–O"}, "saddle": {"its_unstable_mode_moves_most": "H", "hydrogen": [{"nearest_O_Å": 0.959, "next_O_Å": 2.47, "between_those_O_Å": 3.42, "nearest_O's_metals": "Zn at 1.91 Å (4 O), Zn at 1.94 Å (4 O)", "Bader_charge_e": 0.53}], "atoms_within_3.5_Å_of_the_moving_H_xyz": "H 0.00 0.00 0.00; O -0.64 0.15 0.70; Zn 1.27 1.31 -1.03; Zn -1.78 -1.37 0.56; O 1.39 -0.51 -1.98; O 1.67 -1.44 1.31; Zn 1.86 -1.81 -0.59; Zn -0.84 1.48 2.10; Zn 1.92 0.38 1.91; O -0.17 2.23 -1.67; O 2.47 1.54 0.41; O -2.39 -1.70 -1.22; Zn -1.76 1.54 -2.51; O -1.20 -2.62 1.96", "imaginary_wavenumber_cm⁻¹": 557}, "end": {"hydrogen_is": "a hydroxyl", "hydrogen": [{"nearest_O_Å": 0.994, "next_O_Å": 1.76, "between_those_O_Å": 2.75, "nearest_O's_metals": "Zn at 1.96 Å (4 O), Zn at 1.98 Å (4 O), Zn at 2.05 Å (5 O)", "Bader_charge_e": 0.61}]}, "end_over_the_start_eV": {"r²SCAN": 0.1, "HSE06": 0.1, "DD-PBE0": 0.09, "HISS": 0.01, "HSE06, relaxed": 0.1}, "barrier_eV": {"r²SCAN": 0.97, "HSE06": 1.03, "DD-PBE0": 1.03, "HISS": 1.01, "HSE06, relaxed": 1.03}, "barrier's_range_across_methods": {"eV": 0.06, "percent_of_their_mean": 6}, "zero-point_change_eV": -0.03, "other_saddles_that_slow_it": [{"over_r²SCAN's_highest_eV": {"r²SCAN": -0.18, "HSE06": -0.16, "DD-PBE0": -0.15, "HISS": -0.02}, "imaginary_wavenumber_cm⁻¹": 1124, "zero-point_change_eV": -0.15, "prefactor_THz": {"100 °C": 2100.0, "250 °C": 470.0, "400 °C": 240.0}}], "rates": {"100 °C": {"prefactor_THz": 85.0, "log10_of_the_rate_per_second": {"r²SCAN": 0.8, "HSE06": 0.0, "DD-PBE0": 0.0, "HISS": 0.3, "HSE06, relaxed": 0.0}, "range_in_decades": 0.9, "H's_rate_over_D's": 1.5}, "250 °C": {"prefactor_THz": 87.0, "log10_of_the_rate_per_second": {"r²SCAN": 4.6, "HSE06": 4.0, "DD-PBE0": 4.0, "HISS": 4.2, "HSE06, relaxed": 4.0}, "range_in_decades": 0.6, "H's_rate_over_D's": 1.3}, "400 °C": {"prefactor_THz": 93.0, "log10_of_the_rate_per_second": {"r²SCAN": 6.7, "HSE06": 6.2, "DD-PBE0": 6.2, "HISS": 6.3, "HSE06, relaxed": 6.2}, "range_in_decades": 0.5, "H's_rate_over_D's": 1.3}}, "notes": ["Its rates, and H's over D's (in r²SCAN), count the other saddle given too, while the barrier and the prefactor beside them are those of r²SCAN's highest alone. A height over it is from single points at both saddles, as the search left them, with spin tested only at a narrow gap. Relaxed HSE06 takes HSE06's."]}, {"hop": "the proton moves to another O", "saddles_on_the_way": 3, "H_moves_Å": [3.47], "film's_change": {"furthest_move": "Zn by 1.44 Å", "move_over_0.5_Å": "6 Zn, 3 O and 1 In", "bonds_broken": "1 In–O and 6 Zn–O", "bonds_made": "1 In–O and 9 Zn–O"}, "saddle": {"its_unstable_mode_moves_most": "H", "hydrogen": [{"nearest_O_Å": 0.987, "next_O_Å": 1.83, "between_those_O_Å": 2.61, "nearest_O's_metals": "Zn at 1.99 Å (4 O), Zn at 2.04 Å (5 O), Zn at 2.05 Å (4 O)", "Bader_charge_e": 0.58}], "atoms_within_3.5_Å_of_the_moving_H_xyz": "H 0.00 0.00 0.00; O 0.10 -0.18 -0.97; O -1.40 -0.16 1.18; Zn -1.02 -1.71 -0.18; Zn -0.15 1.78 -1.13; Zn 2.08 -0.55 -1.24; O 1.39 0.89 1.97; Zn 1.80 -1.07 1.78; In -0.62 1.63 2.22; O 2.04 -1.96 0.02; O -0.97 2.73 0.38; O 2.48 1.40 -0.93; O -2.83 -1.28 -0.89; O -1.97 1.49 -2.13; Zn 2.42 2.18 0.79; O 0.43 -2.09 2.61; Zn -1.42 -1.34 2.85", "imaginary_wavenumber_cm⁻¹": 123}, "end": {"hydrogen_is": "a hydroxyl", "hydrogen": [{"nearest_O_Å": 0.973, "next_O_Å": 2.09, "between_those_O_Å": 2.87, "nearest_O's_metals": "Zn at 1.94 Å (4 O), Zn at 1.98 Å (4 O), Zn at 2.33 Å (5 O)", "Bader_charge_e": 0.59}]}, "end_over_the_start_eV": {"r²SCAN": 0.63, "HSE06": 0.75, "DD-PBE0": 0.76, "HISS": 1.07, "HSE06, relaxed": 0.75}, "barrier_eV": {"r²SCAN": 1.29, "HSE06": 1.35, "DD-PBE0": 1.35, "HISS": 1.51, "HSE06, relaxed": 1.35}, "barrier's_range_across_methods": {"eV": 0.22, "percent_of_their_mean": 16}, "zero-point_change_eV": -0.08, "rates": {"100 °C": {"prefactor_THz": 250.0, "log10_of_the_rate_per_second": {"r²SCAN": -3.0, "HSE06": -3.8, "DD-PBE0": -3.9, "HISS": -6.0, "HSE06, relaxed": -3.8}, "range_in_decades": 3.0, "H's_rate_over_D's": 1.1}, "250 °C": {"prefactor_THz": 190.0, "log10_of_the_rate_per_second": {"r²SCAN": 1.9, "HSE06": 1.3, "DD-PBE0": 1.3, "HISS": -0.2, "HSE06, relaxed": 1.3}, "range_in_decades": 2.1, "H's_rate_over_D's": 1.1}, "400 °C": {"prefactor_THz": 180.0, "log10_of_the_rate_per_second": {"r²SCAN": 4.6, "HSE06": 4.2, "DD-PBE0": 4.1, "HISS": 3.0, "HSE06, relaxed": 4.2}, "range_in_decades": 1.6, "H's_rate_over_D's": 1.0}}}]}, {"charge": "−1", "start": {"hydrogen_is": "H on metal", "hydrogen": [{"nearest_O_Å": 2.563, "its_metals": "Zn at 1.63 Å (3 O), In at 1.88 Å (5 O), Zn at 2.19 Å (4 O)", "Bader_charge_e": -0.45}]}, "search": "22 relaxations at neighbouring places, 19 NEBs and 26 saddles", "hops": [{"hop": "from H on metal to a hydroxyl", "saddles_on_the_way": 2, "H_moves_Å": [2.73], "film's_change": {"furthest_move": "O by 0.72 Å", "move_over_0.5_Å": "1 O and 1 In", "bonds_broken": "1 In–O and 1 Zn–O", "bonds_made": "1 Zn–O"}, "saddle": {"its_unstable_mode_moves_most": "H", "hydrogen": [{"nearest_O_Å": 1.463, "its_metals": "Zn at 1.74 Å (3 O), In at 1.96 Å (4 O)", "Bader_charge_e": -0.09}], "atoms_within_3.5_Å_of_the_moving_H_xyz": "H 0.00 0.00 0.00; O 0.24 1.32 0.59; Zn 0.87 -1.18 -0.93; In -1.92 -0.38 -0.10; Zn 1.93 0.46 1.25; O -1.63 1.05 -1.73; Zn -0.37 2.43 -0.87; O 2.48 -1.12 0.29; O -1.72 -0.67 2.09; O 1.81 0.09 -2.28; Zn 0.21 2.28 2.32; O 1.30 0.71 3.06; O 0.89 -3.07 -1.33", "imaginary_wavenumber_cm⁻¹": 1104}, "end": {"hydrogen_is": "a hydroxyl", "hydrogen": [{"nearest_O_Å": 0.976, "next_O_Å": 1.97, "between_those_O_Å": 2.92, "nearest_O's_metals": "Zn at 2.00 Å (4 O), Zn at 2.06 Å (4 O), Zn at 2.09 Å (4 O)", "Bader_charge_e": 0.57}], "trapped_electrons": {"of_the_highest_filled_level": "Zn with 3 O has 17% (and gains 0.39 e), In with 4 O has 16% (and gains 0.55 e)", "closest_of_those_metals": "Zn–In at 2.81 Å, against 3.35 in the perfect film"}}, "end_over_the_start_eV": {"r²SCAN": 0.04, "HSE06": -0.02, "DD-PBE0": 0.0, "HISS": 0.2, "HSE06, relaxed": -0.02}, "barrier_eV": {"r²SCAN": 1.03, "HSE06": 1.08, "DD-PBE0": 1.1, "HISS": 1.31, "HSE06, relaxed": 1.08}, "barrier's_range_across_methods": {"eV": 0.28, "percent_of_their_mean": 25}, "zero-point_change_eV": -0.08, "rates": {"100 °C": {"prefactor_THz": 140.0, "log10_of_the_rate_per_second": {"HSE06": -0.5, "DD-PBE0": -0.7, "HISS": -3.5, "HSE06, relaxed": -0.5}, "range_in_decades": 3.0, "H's_rate_over_D's": 3.1}, "250 °C": {"prefactor_THz": 56.0, "log10_of_the_rate_per_second": {"HSE06": 3.3, "DD-PBE0": 3.2, "HISS": 1.2, "HSE06, relaxed": 3.3}, "range_in_decades": 2.2, "H's_rate_over_D's": 2.1}, "400 °C": {"prefactor_THz": 39.0, "log10_of_the_rate_per_second": {"HSE06": 5.5, "DD-PBE0": 5.4, "HISS": 3.8, "HSE06, relaxed": 5.5}, "range_in_decades": 1.7, "H's_rate_over_D's": 1.8}}, "notes": ["At the saddle, in r²SCAN, the highest filled level lies over the conduction edge or within 0.3 eV of it, so in a larger cell the band may take its electrons.", "At the end, in r²SCAN and HSE06, the highest filled level lies over the conduction edge or within 0.3 eV of it, so in a larger cell the band may take its electrons."]}, {"hop": "H moves among the metals", "saddles_on_the_way": 2, "H_moves_Å": [4.67], "film's_change": {"furthest_move": "O by 1.18 Å", "move_over_0.5_Å": "4 O and 2 Zn", "bonds_broken": "1 In–O and 2 Zn–O", "bonds_made": "2 Zn–O"}, "saddle": {"its_unstable_mode_moves_most": "H", "hydrogen": [{"nearest_O_Å": 2.445, "its_metals": "Zn at 1.70 Å (4 O)", "Bader_charge_e": -0.43}], "atoms_within_3.5_Å_of_the_moving_H_xyz": "H 0.00 0.00 0.00; Zn -1.32 -0.81 0.72; Zn 0.33 -2.10 -1.00; Zn 1.40 1.92 -0.42; O 1.43 -1.89 0.60; Zn -0.72 1.43 1.89; O -2.19 1.10 0.56; O -0.25 1.97 -1.59; O -1.64 -1.86 -0.93; O -0.37 -0.40 2.61; O 2.31 0.48 -1.34; Zn 0.70 0.54 -2.59; O 0.91 2.43 1.35; Zn 1.48 -0.87 2.38; Zn 2.84 -1.12 -0.51; In -2.33 1.41 -1.58; O 0.55 -1.36 -2.84", "imaginary_wavenumber_cm⁻¹": 93}, "end": {"hydrogen_is": "H on metal", "hydrogen": [{"nearest_O_Å": 2.397, "its_metals": "Zn at 1.78 Å (4 O), Zn at 1.91 Å (4 O), Zn at 2.04 Å (4 O)", "Bader_charge_e": -0.47}]}, "end_over_the_start_eV": {"r²SCAN": 1.1, "HSE06": 1.11, "DD-PBE0": 1.12, "HISS": 1.23, "HSE06, relaxed": 1.1}, "barrier_eV": {"r²SCAN": 1.44, "HSE06": 1.48, "DD-PBE0": 1.48, "HISS": 1.6, "HSE06, relaxed": 1.47}, "barrier's_range_across_methods": {"eV": 0.16, "percent_of_their_mean": 11}, "zero-point_change_eV": -0.04, "rates": {"100 °C": {"prefactor_THz": 9.6, "log10_of_the_rate_per_second": {"HSE06": -7.0, "DD-PBE0": -7.0, "HISS": -8.7, "HSE06, relaxed": -6.9}, "range_in_decades": 1.8, "H's_rate_over_D's": 1.4}, "250 °C": {"prefactor_THz": 7.3, "log10_of_the_rate_per_second": {"HSE06": -1.4, "DD-PBE0": -1.4, "HISS": -2.6, "HSE06, relaxed": -1.3}, "range_in_decades": 1.3, "H's_rate_over_D's": 1.2}, "400 °C": {"prefactor_THz": 6.3, "log10_of_the_rate_per_second": {"HSE06": 1.8, "DD-PBE0": 1.7, "HISS": 0.8, "HSE06, relaxed": 1.8}, "range_in_decades": 1.0, "H's_rate_over_D's": 1.2}}, "notes": ["At the saddle, in r²SCAN, the highest filled level lies over the conduction edge or within 0.3 eV of it, so in a larger cell the band may take its electrons.", "At the end, in r²SCAN, the highest filled level lies over the conduction edge or within 0.3 eV of it, so in a larger cell the band may take its electrons."]}]}], "note_on_the_runs": "A run of rough relaxations has up to four, with the time of all and the steps of the longest.", "run_times": ["rough r²SCAN relaxations of a search, in our DFT code, 11 runs (151 atoms): 262 to 1,646 s each on 4 vCPUs (AMD EPYC, Intel Xeon).", "rough r²SCAN bands, with their saddles and descents, in our DFT code, 33 runs (151 atoms): 256 to 3,223 s each on 8 vCPUs (AMD EPYC, Intel Xeon).", "rough r²SCAN bands, with their saddles and descents, in our DFT code, 41 runs (151 atoms): 182 to 5,022 s each on 4 vCPUs (AMD EPYC, Intel Xeon).", "r²SCAN saddle search and single point, in our DFT code, 5 runs (151 atoms): 159 to 390 s each on 8 vCPUs (AMD EPYC, Intel Xeon).", "single points in HSE06, DD-PBE0, HISS, with the search for lower states, in our DFT code, 10 runs (151 atoms): 37 to 108 s each on one H100.", "HSE06 saddle search and single point, in our DFT code, 5 runs (151 atoms): 24 to 35 s each on one H100.", "r²SCAN relaxation and single point, in our DFT code, 5 runs (151 atoms): 132 to 391 s each on 8 vCPUs (AMD EPYC, Intel Xeon).", "HSE06 relaxation and single point, in our DFT code, 5 runs (151 atoms): 20 to 28 s each on one H100.", "the whole cell's rough r²SCAN force constants, by finite differences, in our DFT code, 9 runs (151 atoms): 152 to 215 s each on one H100.", "single points in r²SCAN, HSE06, DD-PBE0, HISS, with the search for lower states, in our DFT code, 4 runs (151 atoms): 37 to 49 s each on one H100."]}